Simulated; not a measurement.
{"formula": "CaPbO3", "space_group": "Pnma", "property": "electronic permittivity and Born charges", "method": {"name": "HSE06 perturbation theory, with the ions held, on the structure from r²SCAN", "program": "dft", "known_error": "In our tests of HSE06 on 19 crystals without moments, the electronic permittivity was typically 2% from the measured one, and at worst 35% too low."}, "notes": ["The indices and the reflectance, at normal incidence, hold well below the gap and above the vibrations, and the polarisability is by Clausius and Mossotti's relation. A single permittivity is a mean over directions, and the single index and the reflectance follow from the mean electronic permittivity. The principal indices are listed lowest first, and the birefringence is their spread.", "Tensors have x along a and y in the plane of a and b, and a Born tensor is that of the atom at its site's listed position, with a row for each direction of the field. An element's sites are numbered in the structure's order.", "The structure's stability wasn't tested in HSE06.", "The values leave out spin–orbit coupling.", "The remaining notes are on the crystal's structure and ground state.", "A real form can lie above another if it is made at high pressure or temperature. DFT can also misrank two forms, as r²SCAN puts rutile above anatase, and hcp Co above bcc.", "The gap in r²SCAN is typically 20 to 30% too narrow, by our tests."], "caution": "Some of these results are doubtful; see the notes after them.", "values": {"electronic_permittivity": 4.93, "refractive_index": 2.22, "principal_refractive_indices": [2.204, 2.216, 2.24], "birefringence": 0.036, "reflectance_below_the_gap": 0.144, "electronic_polarisability_Å3_per_formula_unit": 9.26, "electronic_permittivity_tensor": [[5.02, 0, 0], [0, 4.91, 0], [0, 0, 4.86]], "born_charges_e": [{"site": "Ca", "mean": 2.42, "tensor": [[2.51, 0, 0.35], [0, 2.32, 0], [0.09, 0, 2.44]]}, {"site": "Pb", "mean": 4.65, "tensor": [[4.79, 0.05, -0.56], [-0.29, 4.58, -0.76], [0.48, 0.85, 4.58]]}, {"site": "O1", "mean": -2.35, "tensor": [[-1.8, 0, -0.26], [0, -3.17, 0], [-0.05, 0, -2.09]]}, {"site": "O2", "mean": -2.36, "tensor": [[-2.75, 0.17, 0.69], [0.17, -1.87, 0.05], [0.68, 0.02, -2.47]]}]}, "structure": {"cell": {"a": 5.91, "b": 8.172, "c": 5.664}, "sites": [["Ca", "4c", 0.0607, 0.25, 0.4819], ["Pb", "4a", 0, 0, 0], ["O", "4c", 0.4406, 0.25, 0.6267], ["O", "8d", 0.1953, 0.5666, 0.6904]], "relaxed_in": "r²SCAN", "starting_structure": "a calculated one from the Materials Project"}, "ground_state": {"method": "r²SCAN", "program": "dft", "energy_above_hull_meV_per_atom": 17, "magnetic_order": "none"}, "notes_on_the_results": {"notes": ["Those differ slightly, which adds to the error of any difference between the runs, and can by itself fail a check.", "The field's k-mesh was a little too coarse. So HSE06's response is corrected by two thirds of the change that r²SCAN shows from that mesh to a converged one, since HSE06's electronic permittivity changed by about that share in our tests. Uncorrected, the mean electronic permittivity is 4.91.", "Where the gap without exact exchange is narrow or closed, as it is here, HSE06's electronic permittivity can be far off. In our test on PbS, as HSE06 relaxed it, it was 24% too low.", "The remaining notes are on the crystal's structure and ground state.", "The crystal lies 17 meV per atom above another structure of this formula, one from OQMD in space group R-3."]}, "run_times": {"this_property": ["HSE06 single point (20 atoms, 36 k-points): 26 s on 16 vCPUs (AMD EPYC).", "HSE06 DFPT permittivity and Born charges with their ground state (20 atoms, 36 k-points): 15 min on 32 vCPUs (AMD EPYC).", "r²SCAN DFPT permittivity and Born charges with their ground state (20 atoms, 36 k-points): 2.1 min on 16 vCPUs (Intel Xeon).", "r²SCAN DFPT permittivity and Born charges with their ground state (20 atoms, 90 k-points, further k-points of its own for the field's response): 84 s on 16 vCPUs (AMD EPYC).", "Together these used 9.1 vCPU-hours."]}}